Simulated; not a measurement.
{"formula": "Mg2MoIr5B2", "space_group": "P4/mbm", "property": "Bader charges", "method": {"name": "r²SCAN, with Bader's analysis of the density", "program": "our DFT code", "known_error": "In our tests on over 100 crystals, our DFT code's and VASP's mean charges of an element differed by 0.01 e in the median, and by about 0.3 e at most, in perchlorates, where our DFT code's match a calculation with all the electrons."}, "notes": ["Sites are numbered by element in the order of the structure's list, and are given only where an element's atoms differ by 0.05 e or more.", "A Bader charge is not an oxidation state: in a salt it's usually smaller, and in an alloy it also counts how the atoms share the space.", "Our own script averages the atoms' charges, and gives any maximum of the density on a bond between two like atoms of a non-metal or metalloid to those atoms.", "Electrons between the atoms, as in an electride, count as an atom's unless the density has a maximum there.", "The values leave out spin–orbit coupling."], "structure": {"cell": {"a": 9.6, "c": 2.901}, "sites": [["Mg", "4g", 0.1778, 0.6778, 0], ["Mo", "2a", 0, 0, 0], ["Ir", "2c", 0, 0.5, 0.5], ["Ir", "8j", 0.0714, 0.2208, 0.5], ["B", "4g", 0.3786, 0.8786, 0]], "relaxed_in": "r²SCAN", "starting_structure": "a calculated one from the Alexandria database"}, "values": {"mean_charges_e": {"Mg": 1.67, "Mo": 0.94, "Ir": -0.91, "B": 0.13}, "charges_of_unlike_sites_e": {"Ir1": -0.76, "Ir2": -0.94}, "mean_basin_volumes_Å3": {"Mg": 5.2, "Mo": 12.7, "Ir": 19.6, "B": 6.3}}, "ground_state": {"method": "r²SCAN", "program": "our DFT code", "energy_above_hull_meV_per_atom": 39, "magnetic_order": "none"}, "run_times": {"this_property": ["Our DFT code, r²SCAN single point with Bader charges (20 atoms, 324 k-points): 35 s on 16 vCPUs (Intel Xeon)."]}}